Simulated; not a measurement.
{"formula": "K2SnO3", "space_group": "Pnma", "property": "lattice thermal conductivity", "of": {"temperature_K": 600}, "method": {"name": "the phonons' Boltzmann equation with three-phonon, four-phonon and isotope scattering, and wave-like tunnelling between branches, on forces from r²SCAN", "program": "The DFT code, phono3py 4.13 and FourPhonon 1.3, with our own scripts for the force constants", "known_error": "In our tests near 300 K, some in PBEsol, crystals that were too anharmonic for this method or had imaginary modes came out at 0.3 to 4 times the measured value."}, "notes": ["An element's sites are numbered in the order in which the structure lists them.", "Wavevectors q are in the reciprocal axes of the conventional cell.", "The values leave out spin–orbit coupling.", "The remaining notes are on the crystal's structure and ground state.", "The gap in r²SCAN is typically 20 to 30% too narrow, by our tests."], "caution": "Some of these results are doubtful; see the notes after them.", "structure": {"cell": {"a": 5.756, "b": 10.344, "c": 7.035}, "sites": [["K", "8d", 0.2334, 0.0879, 0.1135], ["Sn", "4c", 0.2683, 0.25, 0.6602], ["O", "4c", 0.3401, 0.25, 0.392], ["O", "8d", 0.0075, 0.1207, 0.7262]], "relaxed_in": "r²SCAN", "starting_structure": "a measured one from the Crystallography Open Database"}, "values": {"conductivity_W_per_m_K": null}, "ground_state": {"method": "r²SCAN", "program": "dft", "energy_above_hull_meV_per_atom": 0, "magnetic_order": "none"}, "notes_on_the_results": {"notes": ["The conductivity isn't settled, since at 600 K the calculated widths of its phonons are on average 14.2% of their frequencies, and we trust this perturbation theory only up to 8%. Without four-phonon scattering, whose calculated rates are unsure once they are so high, the mean width would be 8.6%. The fitted force constants give no imaginary phonon.", "The solution itself came to 0.95 W/(m K), as a mean over directions. That and the figures below may be far off, and count as no values. In our tests, crystals that were too anharmonic mostly came out at 0.4 to 0.9 times their measured conductivities, but CuI at 4 times. The force constants were fitted to the forces in 58 randomly displaced supercells, with Born charges found by perturbation theory with r²SCAN.", "By direction, the solution came to 1.41 W/(m K) along a, 0.74 along b and 0.69 along c.", "The heat capacity is 2.26 MJ/(m³ K). In displacements as large as classical thermal motion's, the cubic forces are 26% of the harmonic ones. The strongest bonds set that figure, which says little of a loosely held atom. Over all the modes, most of which carry little heat, the phonons' widths are on average 14.2% of their frequencies, and would be 8.6% without four-phonon scattering. Four-phonon collisions make 29% of the scattering of those that carry the heat.", "Half of the heat is carried by phonons below 73 cm⁻¹, and nine tenths below 508, in a spectrum that reaches 712 and whose widest gap runs from 605 to 669. Half is carried by free paths of over 0.91 nm, in modes that hold 3.6% of the heat capacity. Half is carried by phonons that are faster than 2.4 km/s, and half by those that live longer than 0.47 ps. These medians follow whichever modes still carry the heat, so more scattering can raise them. Those figures are of the mean over directions. In the worst one, half of the heat is carried by modes that hold 0.78% of the heat capacity, and the carriers' velocities have a median component that way of 1.6 km/s, and their lifetimes a median of 0.68 ps. In the best, those are 4.3%, 2.4 km/s and 0.26 ps.", "By frequency, in steps of 100 cm⁻¹ from zero, the shares of the heat are 56, 12, 9, 3, 8 and 9%, with 2% above 600. By branch, counted from the lowest at each wavevector, the first 6 carry 12, 17, 14, 3, 2 and 2%, and the other 66 together 49%.", "These are the 8 modes with the largest shares of the heat on this mesh of 245 wavevectors, each with its number of equivalent wavevectors, its frequency, speed and lifetime, and their joint share: branch 3 at q = (0, 1/5, 0), ×2, 30 cm⁻¹, 4.3 km/s, 6.0 ps, 2.9%; branch 2 at q = (1/7, 1/5, 0), ×4, 32 cm⁻¹, 3.8 km/s, 3.6 ps, 2.9%; branch 2 at q = (1/7, 0, 0), ×2, 24 cm⁻¹, 2.8 km/s, 7.2 ps, 2.1%; branch 2 at q = (0, 1/5, 0), ×2, 14 cm⁻¹, 2.2 km/s, 17 ps, 2.1%; branch 1 at q = (1/7, 1/5, 0), ×4, 27 cm⁻¹, 2.6 km/s, 5.0 ps, 1.9%; branch 3 at q = (1/7, 0, 1/7), ×4, 57 cm⁻¹, 4.9 km/s, 1.4 ps, 1.8%; branch 2 at q = (1/7, 1/5, 1/7), ×8, 36 cm⁻¹, 3.1 km/s, 1.9 ps, 1.8%; branch 3 at q = (0, 0, 1/7), ×2, 28 cm⁻¹, 4.1 km/s, 3.5 ps, 1.6%. The modes nearest Γ also stand for the longer waves that the mesh misses, so their shares, and those of the lowest frequencies, depend on the mesh. The four-phonon rates are sampled at random, so the lifetime and share of a mode that is scattered mostly that way can be far off.", "It would be 27% higher without four-phonon scattering, 1% higher with one isotope of each element, and the same by relaxation times, which treat every collision as resisting the flow. Tunnelling between modes gives 48% of it, or 0.46 W/(m K), which is left out of the shares of the heat above. Our own correction for the longest sound waves, which phono3py's mesh samples poorly, gives 5% of the conductivity. In grains of 100 nm, whose walls scatter every phonon, it is 0.92 W/(m K), or 97% as much. That includes 0.46 W/(m K) of tunnelling, which was calculated again with the walls' scattering added to the modes' widths. Of the heat in those grains, tunnelling aside, half is carried below 79 cm⁻¹ and nine tenths below 509, and the lowest three branches carry 41%. With tunnelling, the conductivity within such a grain is 1.39 W/(m K) along a, 0.70 along b and 0.67 along c. Tunnelling isn't calculated again for the mean values without four-phonon scattering and with one isotope of each element, but is held at 0.46 W/(m K).", "By the fitted force constants, the lowest optical mode at Γ is 57 cm⁻¹, with 54% of its kinetic energy on K and 46% on O (46% on O2); and the lowest mode of the waves that double the cell, at q = (0, 1/2, 0), is 30 cm⁻¹, moving the atoms mostly along a, with 46% of its kinetic energy on Sn, 32% on K and 22% on O (17% on O2). Under 40 cm⁻¹ the fit can be off by tens of cm⁻¹, and can hide a weak instability. A mode can be low because its atoms are heavy, so these shares needn't show which atom is held most loosely.", "At 600 K its phonons are strongly damped. Heat then also shifts their frequencies, which is left out, and can change the value by a third or more.", "A separate calculation of its harmonic spectrum, by frozen waves, found no imaginary mode at its own wavevectors."]}, "run_times": {"this_property": ["Drawing of randomly displaced supercells: 3 s on 4 vCPUs (AMD EPYC).", "r²SCAN single point, 58 runs: from 7 s (72 atoms, 3 k-points) to 35 s (120 atoms, 6 k-points) on 16 vCPUs (AMD EPYC), summing to 15 min.", "r²SCAN single point, 4 runs (72 atoms, 2 k-points): 17 to 27 s each on 4 vCPUs (AMD EPYC), summing to 79 s.", "r²SCAN DFPT permittivity and Born charges with their ground state (24 atoms, 36 k-points, further k-points of its own for the field's response): 27 s on 16 vCPUs (AMD EPYC).", "phono3py and FourPhonon, phonon Boltzmann transport with three-phonon scattering and randomly sampled four-phonon processes, after a fit of force constants to given forces (24 atoms, 245 three-phonon q-points): 4.1 min on 16 vCPUs (AMD EPYC).", "Together these used 5.3 vCPU-hours."]}}